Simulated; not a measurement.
{"formula": "Na2CeYSe4", "space_group": "P2/m", "property": "refractive index and optical absorption", "method": {"name": "r²SCAN+rVV10 by independent particles, moved to HSE06's gap, without excitons, local fields, phonons or spin–orbit coupling", "program": "dft", "known_error": "We have no test on magnets, and in our tests on 54 other crystals with direct gaps over 1.2 eV, it missed the refractive index measured below the gap by 3% on average."}, "notes": ["Spin–orbit coupling, which is left out, splits a partly filled f shell, and may change the gap and this spectrum markedly.", "The onsets share the error of HSE06's gap. We have no test on such magnets, and in our tests on 44 magnetic insulators of 3d metals HSE06 missed the measured gap by 0.7 eV on average.", "Coordinates of k are in the reciprocal axes of the conventional cell.", "The remaining notes are on the crystal's structure and ground state.", "r²SCAN leaves the 4f electron of trivalent Ce at the Fermi level, which can make an insulator a metal. A partly filled 4f shell has several states in r²SCAN, and a calculation can end in one that is up to 0.1 eV per atom above the lowest.", "Beside the open 4f shell of trivalent Ce, Eu or Yb, the gap in r²SCAN+rVV10 usually opens at the 4f levels, and was 4 to 8 times too narrow in our tests on five oxides.", "r²SCAN+rVV10 can choose the wrong magnetic order, or give one to a crystal that really has none."], "caution": "Some of these results are doubtful; see the notes after them.", "values": {"refractive_index_at_long_wavelengths": 2.17, "electronic_permittivity": 4.7, "refractive_index_at_589_nm": 2.24, "refractive_index_at_589_nm_by_polarisation": {"perpendicular to the ab plane": 2.16, "along b": 2.28, "along a": 2.29}, "birefringence_at_long_wavelengths": 0.105, "birefringence_at_589_nm": 0.125, "abbe_number": 20, "onset_of_direct_absorption_at_1_per_μm_eV": 2.91, "onset_above_band_gap_eV": 0.18, "onset_of_direct_absorption_at_10_per_μm_eV": 4.98, "direct_absorption_at_589_nm_per_μm": 0, "efficiency_of_an_ideal_solar_cell_0.5_μm_thick_by_direct_absorption_percent": 4.3}, "structure": {"cell": {"a": 7.291, "b": 4.205, "c": 7.276, "beta": 109.46}, "sites": [["Na", "1a", 0, 0, 0], ["Na", "1e", 0.5, 0.5, 0], ["Ce", "1f", 0, 0.5, 0.5], ["Y", "1g", 0.5, 0, 0.5], ["Se", "2m", 0.2549, 0, 0.7385], ["Se", "2n", 0.2631, 0.5, 0.2654]], "relaxed_in": "r²SCAN+rVV10", "starting_structure": "a calculated one from the Alexandria database"}, "ground_state": {"method": "r²SCAN+rVV10", "program": "dft", "energy_above_hull_meV_per_atom": 6, "magnetic_order": "ferromagnetic", "kind_of_order_is_decided_in_this_method": false}, "notes_on_the_results": {"notes": ["Every transition is moved up by 1.99 eV, which makes the least direct gap 2.76 eV, as in HSE06. The band gap in HSE06 is 2.72 eV, and without a phonon or the flip of a spin nothing is absorbed between the two.", "The transition across r²SCAN+rVV10's least direct gap, at the zone-boundary point k = (0.5, 0.5, −0.5), is weak: its Kane energy 2|p|²/m is 0.03 eV, as a mean over polarisations. The first transition at that point whose mean Kane energy is 1 eV or more lies 2.19 eV higher.", "Some polarisation reaches 1 per μm at 2.85 eV, but from 4.20 to 4.75 eV none does, and only at 4.81 eV do they all. The first polarisation lies along b and the last along b, 0° apart. In between, the strongest absorption falls back to 0.40 per μm, at 3.71 eV.", "Up to 10 eV, the mean ε₂, smoothed by 0.1 eV, has peaks of 0.22 at 3.1 eV, 8.4 at 5.6 eV and 9.2 at 8.2 eV.", "Sunlight (AM1.5G) offers 3.8 mA/cm² above the band gap of 2.72 eV, of which a film 500 nm thick on a mirror, with no reflection at its front, absorbs 2.0. With only the radiative loss of a perfect absorber with that gap, a film's efficiency would be 4.3%. That is as uncertain as the absorption near the edge.", "The shift exceeds the gap that it corrects, so the strength of the absorption near the edge is uncertain. Where that absorption is strong, the index is uncertain too, even at long wavelengths. In a magnet one shift for all transitions is crude, and those within an ion's own shell, which colour many such crystals, are missing. r²SCAN+rVV10 misplaces the f levels of Ce, so the transitions from or to them are unreliable.", "A weaker band lies below the main absorption, and the onset at 1 per μm may be either's.", "The remaining notes are on the crystal's structure and ground state.", "The magnetic order is undecided, since the lowest states are too close to rank with confidence.", "The magnetic order is in doubt, since the runs that ranked the orders may have filled the orbitals differently."]}, "run_times": {"this_property": ["HSE06 single point with band energies (8 atoms, 45 k-points, bands at 8 k-points, spin-polarised): 2.2 min on 16 vCPUs (AMD EPYC).", "r²SCAN+rVV10 single point with independent-particle optics, 2 runs (8 atoms, 200 k-points, spin-polarised): 51 s (1 k-point for the optics, 30 empty bands) and 2.2 min (56 empty bands, k·p interpolation between the k-points) on 16 vCPUs.", "Together these used 85 vCPU-minutes."]}}